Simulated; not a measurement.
{"step": "SiF3I* → SiF2I* + F*", "face": "NiSi(010)", "about": "Part of a network of reactions for the thermal atomic layer deposition of NiSi on itself. The slab was cut from the crystal at rev-vdW-DF2's lattice (a = 5.156, b = 3.364, c = 5.600 Å), and is 6.7 Å thick, with its lowest 40% of atoms held and Ni and Si outermost. In rev-vdW-DF2 its surface energy is 16% above that of the lowest face that was tried, (111), at chemical potentials midway between those of the film's equilibria with its two neighbouring solids. In rev-vdW-DF2's tests of this slab with Cl, CO and an adatom, a finer k-mesh than the energies' moved an energy of adsorption by up to 0.01 eV (0.9%), a wider cell (where the site was the same) by 0.05 eV (3.9%), and more held layers by 0.03 eV (2.3%), where the percentages are of those energies' mean size. Large adsorbates in the wide cell also shift the top atoms sideways, by up to 0.5 Å, which those tests don't cover. ", "method": "Plane-wave PAW DFT in our DFT code. rev-vdW-DF2 made the structures and vibrations, from starts that learned potentials proposed, and r²SCAN+rVV10, optB88-vdW and RPBE are single points on those structures. optB88-vdW is close kin to rev-vdW-DF2, so their agreement shows little, and RPBE has no dispersion, so it binds large fragments too weakly. A star marks what is adsorbed. Each fragment is alone in its cell on a clean face, where a film that grows is crowded and rough. Energies are electronic, with no zero-point energy unless they say so. The slab is Ni40Si40, with its lowest 32 atoms held, in a cell of 1.16 nm² by 25 Å, with a dipole correction. Its k-mesh is 2×2 shifted for structures and 3×3 shifted for energies, which are extrapolated from a Gaussian smearing of 0.2 eV. Each energy had a search for lower electronic states. rev-vdW-DF2's also tested for a magnet, and the other methods have spin only where it found one. Wavenumbers are with the slab held still, so by the reduced mass the stretch of a bond to one of its atoms is too low, by up to about half where that atom is much the lighter. Reactants and products are each at their lowest found, and apart, from runs that aren't among those timed here. For a metal complex that any cycle doses, a whole silane, H2, O2, O3 and N2O, that is only among the forms in which it lands from the gas. Free molecules and solids were relaxed in rev-vdW-DF2 too, in cells and meshes of their own, and each method has one cutoff for them and the slab. Atoms count as bonded within 1.22 times the sum of their covalent radii plus 0.1 Å, and hollows of different stacking aren't told apart.", "search": "The learned potential PET-MAD began 36 scans and 80 guesses with the bonds half made, and refined the lowest. Another learned potential climbed from 32 copies of the lowest tops. DFT tried 4 of the lowest paths, and a lower one may exist. Moves between sites and conformers are taken to be faster than the step. One calculator jumped between all these structures, which is the likely cause of any warning on its trajectory's energy.", "known_errors": ["Against 15 barriers of small molecules on Ru, Rh, Ir and NiAl, derived from measurements (three are those of functionals that match molecular beams, one of them RPBE), the mean absolute error was 0.41 eV (46% of the mean size) in rev-vdW-DF2, 0.50 (55%) in r²SCAN+rVV10, 0.35 (39%) in optB88-vdW and 0.16 (18%) in RPBE. On average rev-vdW-DF2 put the 7 from the gas 0.56 eV (77%) too low, the 5 splittings on the surface 0.29 eV (31%) too low and the 3 recombinations 0.28 eV (22%) too high. In rev-vdW-DF2, 29 differences between them of over 0.2 eV (0.87 on average) were 58% off, and 86% had the right sign. So rev-vdW-DF2 missed our pass mark (0.2 eV and 25%, with differences under 50% off and 85% right in sign). RPBE met it. Trends between faces are barely tested. No measured case had a halogen, a precursor or a large ligand, or was on Mo or a silicide.", "A random 162 steps were searched again on PET-MAD alone, about three times as hard and from another seed. In rev-vdW-DF2 its top was over 0.1 eV lower (about 14% of a typical barrier) in 24, and that much higher in 11. Only 10 of the lower ones were converged saddles that lead to the products, and those were at most 0.5 eV lower.", "As a test of the program alone, VASP made r²SCAN+rVV10 single points on the same structures for 1099 steps of smaller fragments without spin. Its barriers differed from our DFT code's by a mean 0.004 eV (0.6% of their mean size), and by at most 0.03."], "outcome": "On the lowest proposed path DFT couldn't converge this step's saddle, so the barrier is only an estimate, which may be too high or too low. The top is no stationary point: DFT relaxed it with its reacting coordinates held where PET-MAD's path was highest, and with springs on any other bond within the adsorbate that was about to part. Its distances from the slab were held too, as a first relaxation slid away from that point or was otherwise unsound. ", "reaction_energy_eV": {"rev-vdW-DF2": -1.02, "r²SCAN+rVV10": -1.21, "optB88-vdW": -0.99, "RPBE": -0.76, "range": "0.45 eV, 45% of their mean size (0.22 eV without RPBE)", "signs": "agree"}, "in_rev-vdW-DF2": {"apart": {"SiF3I*": "I to 1 Ni", "F*": "F to 1 Si", "SiF2I*": "Si to 1 Si; I to 1 Ni"}, "at_the_top": {"bonds_to_the_slab_Å": {"I5–Ni(s)": [2.92]}, "own_bonds_Å": {"F1–Si2": 1.58, "Si2–F3": 1.61, "Si2–F4": 1.58, "Si2–I5": 2.44}, "bader_charge_e": -0.06, "bader_charges_e": {"F1": -0.84, "Si2": 2.96, "F3": -0.88, "F4": -0.86, "I5": -0.43}, "work_function_eV": {"clean": 5.01, "with_it": 4.79}, "d_band_centre_of_the_bonded_atoms_when_clean_eV": -1.77, "largest_move_of_a_slab_atom_Å": 0.13, "wavenumbers_cm-1": "18 23 30 40 64 78 140 162 213 257 321 427 765 897 935", "structure_Å": "F1 0.00 0.00 4.54; Si2 0.18 0.54 3.07; F3 -0.28 -0.68 2.13; F4 -0.81 1.77 2.93; I5 2.53 1.16 2.88; Ni(s) 2.07 0.73 0.04"}}, "notes": ["SiF3I* is taken as it lands from the gas, with no full bond from its Si to the slab. A form with one may be much lower, and may be the one in which it lands on another face.", "In RPBE the reactant lies above the free molecule at this structure, so that method's rates here mean little."], "run_times": ["a search for a fragment's poses with the learned potential PET-MAD (85 atoms): 561 s on 16 vCPUs (Intel Xeon).", "a search for a step's saddles with the learned potential PET-MAD (85 atoms): 3,926 s on 16 vCPUs (Intel Xeon).", "rev-vdW-DF2 search for a saddle and its ends in our DFT code, with the learned potential PET-MAD choosing the steps (85 atoms): 4,552 s on 16 vCPUs (AMD EPYC).", "rev-vdW-DF2 relaxation of a slab in our DFT code (80 atoms): 40 s on 16 vCPUs (Intel Xeon).", "rev-vdW-DF2 single point on a slab in our DFT code, with a search for lower electronic states, 3 runs (80 to 85 atoms): 38 to 545 s each on 16 vCPUs (AMD EPYC, Intel Xeon).", "r²SCAN+rVV10 single point on a slab in our DFT code, with a search for lower electronic states, 2 runs (80 to 85 atoms): 320 to 477 s each on 16 vCPUs (Intel Xeon).", "optB88-vdW single point on a slab in our DFT code, with a search for lower electronic states, 2 runs (80 to 85 atoms): 35 to 65 s each on 16 vCPUs (AMD EPYC).", "RPBE single point on a slab in our DFT code, with a search for lower electronic states, 2 runs (80 to 85 atoms): 28 to 73 s each on 16 vCPUs (AMD EPYC, Intel Xeon).", "searches for saddles and their ends with a learned potential, and not DFT (85 atoms): 17 s on one shared H100.", "rev-vdW-DF2 relaxation of a held top in our DFT code, with the learned potential PET-MAD choosing the steps (85 atoms): 94 s on 16 vCPUs (Intel Xeon).", "rev-vdW-DF2 force constants of an adsorbate by finite differences in our DFT code (85 atoms): 330 s on 16 vCPUs (AMD EPYC)."]}